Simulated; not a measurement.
{"formula": "Ni8Pd", "space_group": "I4/mmm", "property": "surface energy and work function", "of": {"face": "(1 0 0)", "termination": "3 Ni, with Ni2Pd at 1.27 Å beneath it as cut"}, "method": {"name": "r²SCAN on a slab", "program": "dft", "known_error": "In our r²SCAN tests on four faces of Fe and Ni, work functions were 0.25 to 1.0 eV too low, and Fe's mean surface energy matched measurement; other magnets' are untested."}, "notes": ["The slab was started in the crystal's magnetic order, and no other was tried at the face.", "The surface stress is rough: in our test on one face of a metal, it went from 0.8 to 1.9 N/m with the mesh and the thickness.", "The moments are sizes, for each element's outermost atoms, however deep those lie. Each is within a sphere whose radius is about 0.4 of its atom's shortest bond, so a change in that bond at the face changes the value by that alone.", "The cut breaks 60.4 Ni–Ni (2.42 to 2.52 Å) and 7.5 Ni–Pd (2.54 Å) bonds per nm², for the two new faces together.", "The slab is bare and stoichiometric. A learned potential (PET-OMat) chose its cut and starting positions, from which r²SCAN relaxed it. A reconstruction may have been missed, and no other thickness was tried.", "The remaining notes are on the crystal's structure and ground state.", "r²SCAN can give a metal moments that are too large, or that the real one lacks, and can choose the wrong order."], "values": {"surface_energy_J_per_m2": 2.39, "work_function_eV": 4.3, "tensile_surface_stress_averaged_over_directions_N_per_m": 0.5, "outer_atoms_move_out_from_slab_middle_A": {"Ni": -0.13}, "moment_within_spheres_of_topmost_atoms_μB": {"Ni": 0.96}, "their_moment_within_spheres_in_the_crystal_μB": {"Ni": 0.85}}, "structure": {"cell": {"a": 7.509, "c": 3.529}, "sites": [["Ni", "8h", 0.3278, 0.3278, 0], ["Ni", "8i", 0.3384, 0, 0], ["Pd", "2a", 0, 0, 0]], "relaxed_in": "r²SCAN", "starting_structure": "a calculated one from the Alexandria database", "slab": {"atoms": 27, "thickness_A": 11.3, "surface_cell": {"a": 3.53, "b": 7.51, "gamma": 90.0}}}, "ground_state": {"method": "r²SCAN", "program": "dft", "energy_above_hull_meV_per_atom": 23, "magnetic_order": "ferromagnetic"}, "run_times": {"this_property": ["The learned potential PET-OMat, first guess at the structure, which DFT may not use (9 atoms): 9 s on 4 vCPUs (AMD EPYC).", "The learned potential PET-OMat, screening and relaxations of candidate slabs, 3 runs (at most 96 atoms): from 60 s (1 face) to 1.9 min (12 faces) on 16 vCPUs (AMD EPYC), summing to 4.1 min.", "r²SCAN relaxation in a fixed cell (54 atoms, 25 k-points, spin-polarised, cell with vacuum, 4 steps): 6 s on one H100 GPU.", "r²SCAN relaxation in a fixed cell (18 atoms, 121 k-points, spin-polarised, cell with vacuum, 4 steps): 90 s on 16 vCPUs (AMD EPYC).", "r²SCAN single point (54 atoms, 64 k-points, spin-polarised, cell with vacuum): 2.2 min on 16 vCPUs (AMD EPYC 9R45).", "r²SCAN single point, 3 runs (spin-polarised): from 2.0 min (9 atoms, 2,048 k-points) to 6.9 min (18 atoms, 256 k-points, cell with vacuum) on 4 vCPUs, summing to 12 min.", "r²SCAN relaxation in a fixed cell (27 atoms, 55 k-points, spin-polarised, cell with vacuum, 4 steps): 25 s on 16 vCPUs (AMD EPYC).", "r²SCAN single point, 2 runs (spin-polarised): 55 s (27 atoms, 128 k-points, cell with vacuum) and 3.5 min (9 atoms, 2,304 k-points) on 16 vCPUs.", "Together these used 4.2 vCPU-hours and 6 s of an H100.", "These runs were for 3 cuts of its faces together."]}}